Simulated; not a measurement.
{"formula": "La3CuGeSe7", "space_group": "P6_3", "property": "point defect", "of": {"defect": "N on Se's site", "site": ["Se", "6c", 0.1006, 0.5797, 0.2644]}, "method": {"name": "r²SCAN+rVV10 supercell at one k-point, searched from several starting structures in PBEsol, corrected for its size, and set against HSE06's band edges", "program": "VASP 6.6.1, with our DFT code for the band edges and the permittivity, and pydefect 0.10.1 for the correction", "known_error": "Twenty-four acceptors' levels were 0.26 eV from measured ones on average, and mostly too deep, and localised holes were up to 0.8 eV too deep; formation energies were 0.5 eV off for Schottky and Frenkel pairs, nearly all in halides, and a like calculation of neutral oxygen vacancies was 0.8 eV off."}, "notes": ["N₂ is taken as no richer than at 1000 K and 1 bar, and all else is at 0 K.", "The remaining notes are on the crystal's structure and ground state.", "r²SCAN+rVV10 puts Cu's and Ag's filled d levels too high, so such a compound's gap is typically 0.6 to 1.1 eV too narrow, and can close."], "caution": "Some of these results are doubtful; see the notes after them.", "values": {"host_band_gap_eV": 2.15, "stable_charges": [1, 0, -1], "transition_levels": [{"charges": "+1/0", "above_valence_band_eV": null, "below_conduction_band_eV": null}, {"charges": "0/-1", "above_valence_band_eV": 0.41, "below_conduction_band_eV": 1.73, "kind": "hole localised at the defect"}], "formation_energy_with_fermi_level_at_valence_band_top_eV": {"+1": 2.76, "0": 2.95, "-1": 3.37}, "formation_energy_with_fermi_level_in_mid_gap_eV": 2.29, "growth_for_these_energies": {"favours_the_defect": "most", "chemical_potentials_from_elements_at_0_K_eV": {"N": -1.03, "Se": -0.83}, "in_equilibrium_with": ["elemental Cu", "elemental Ge", "N₂ gas at 1000 K and 1 bar", "solid La₂Se₃ (structure by analogy)"]}, "unpaired_electrons": {"+1": 0, "0": 1, "-1": 0}}, "structure": {"cell": {"a": 10.718, "c": 6.154}, "sites": [["La", "6c", 0.1306, 0.3562, 0], ["Cu", "2a", 0, 0, 0.0274], ["Ge", "2b", "1/3", "2/3", 0.4147], ["Se", "2b", "1/3", "2/3", 0.7924], ["Se", "6c", 0.0926, 0.2524, 0.5165], ["Se", "6c", 0.1006, 0.5797, 0.2644]], "relaxed_in": "r²SCAN+rVV10", "starting_structure": "a measured one from the Crystallography Open Database"}, "ground_state": {"method": "r²SCAN+rVV10", "program": "our DFT code", "energy_above_hull_meV_per_atom": 0, "magnetic_order": "none"}, "notes_on_the_results": {"notes": ["Charges from +1 to −1 were calculated, in a supercell of 48 atoms whose images lie 10.7 Å apart. There, at one mean-value k-point, away from Γ, VASP relaxed twelve defect structures with PBEsol, and then, with r²SCAN+rVV10, the best at each charge that the defect held. A relaxation stops, often at its first step in the second functional, once it is predicted to gain under 4 meV more in the first or 8 meV in the second, and that gain is counted. One that runs out of steps may have up to 50 meV left. The size correction (after Kumagai and Oba) uses a static permittivity of 15.0 to 16.9 by axis. Of three sites it is on the one that is lowest at a charge of −1, by 0.16 and 0.55 eV in PBEsol. Its other charges were started only there, and on another site its levels may differ.", "Aligned by the mean electrostatic potential, HSE06's valence-band top lies 0.34 eV below r²SCAN+rVV10's, and its conduction-band bottom 0.26 eV above r²SCAN+rVV10's, whose gap is 1.54 eV with the supercell's settings. Unless it is said below, a deep level stays put while those edges move, so its depth changes by that edge's shift.", "The level (+1/0) isn't settled, since if the localised hole comes out too deep, it comes out too near the valence band. The crossing (+1/−1) doesn't depend on that, and lies 0.30 eV above the valence-band top. At the level (0/−1) the hole is localised on a single Cu (one with 3 Se neighbours). Its energy is taken from the orbital that it empties, in the distorted cell with that orbital filled, since r²SCAN would spread it out, and moves with the valence-band top from r²SCAN to HSE06. In our tests holes that spread this far over their neighbours came out 0.2 to 0.3 eV too deep in a cell of the usual size.", "At a charge of −1, it has 1 Ge at 1.82 Å and 2 La at 2.40 to 2.45 Å, where Se had 1 Ge at 2.37 Å and 3 La at 3.04 to 3.23 Å (of which 1 La is now 3.89 Å away), and lies 0.7 Å off the site. At a charge of +1, it has 1 Ge at 1.93 Å, 1 Se at 1.97 Å and 2 La at 2.61 to 2.65 Å, where Se had 1 Ge at 2.37 Å and 3 La at 3.04 to 3.23 Å (of which 1 La is now 4.56 Å away), and lies 1.5 Å off the site. At a charge of 0 the defect has the localised hole. 44% of its orbital is on one Cu, with 27% in all on two Se nearby. The Cu's 3 bonds to Se, of 2.35 to 2.40 Å, shorten by 0.03 Å.", "The following capture's numbers are only for information, and aren't settled, since the carrier is loosely trapped, and in GaN such a one's emission came out 0.8 eV too low. At a charge of 0 the defect can capture an electron from the conduction-band bottom, which frees 1.73 eV. The atoms then move, by 2.8 amu^½ Å in mass-weighted distance, and give 0.26 eV to phonons, so the emission peaks at 1.47 eV. Of that relaxation, 0.11 eV is the correction for the cell's size, mostly for the ions' polarisation beyond it. The motion and its forces are only those within the cell. By the forces that set off that motion, the phonons' mean energy is 18 meV, and so the Huang–Rhys factor is 15. That makes the band 0.16 eV wide at half its height in the cold, and 0.28 eV at 300 K. The two states' parabolas cross 2.0 eV up, which is the classical barrier to capture without light. Any error in HSE06's gap passes into these energies.", "Much of the conduction-band bottom lies on La, whose 4f levels r²SCAN+rVV10 misplaces, so the defect's levels are less sure than usual.", "These numbers aren't settled, and are only for information. Counted from the valence-band top, the runs put the level (+1/0) at 0.19 eV.", "The charge 0 is stable by only 0.11 eV, which is within this method's error, so it may not be stable at all. Only the nearest neighbours are listed, so longer bonds may be left out."]}, "run_times": {"this_property": ["Our DFT code, r²SCAN single point (24 atoms, 36 k-points): 44 s on 4 vCPUs (AMD EPYC).", "Our DFT code, r²SCAN single point (24 atoms, 96 k-points): 24 s on 16 vCPUs (AMD EPYC).", "Our DFT code, r²SCAN single point with band energies, 2 runs (24 atoms, 36 k-points): 26 s (bands at 18 k-points) and 40 s (bands at 38 k-points) on 16 vCPUs (AMD EPYC).", "Our DFT code, HSE06 single point with band energies (24 atoms, 36 k-points, bands at 4 k-points): 9.7 min on 32 vCPUs (AMD EPYC).", "Our DFT code, r²SCAN single point with band energies (24 atoms, 45 k-points, bands at 4 k-points): 46 s on 4 vCPUs (AMD EPYC).", "Our DFT code, r²SCAN DFPT Γ-point phonons, permittivity and Born charges with their ground state (24 atoms, 45 k-points, further k-points of its own for the field's response): 3.2 min on 16 vCPUs (AMD EPYC).", "pydefect, finite-size charge corrections, 17 runs: 2 to 3 s each on 4 vCPUs, summing to 39 s.", "Its runs, timed or not, include those on the perfect crystal, and any on an element, but not those behind its hull of competing phases."]}}